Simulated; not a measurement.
{"formula": "CoPt2", "space_group": "P-3m1", "property": "orbital make-up of the electronic states", "method": {"name": "r²SCAN, with Löwdin's projections of the states", "program": "our DFT code", "known_error": "In our tests on 61 crystals, our DFT code and VASP agreed within 0.05 eV on a centre and 1 point on a share nine times in ten, but another choice of orbitals often changes a share by 10 to 60% of itself, and typically moves a centre by 0.1 eV, or by 0.3 for an early metal's d and 0.7 for a metal's p."}, "notes": ["Our DFT code projects the states on free atoms' orbitals, made orthogonal by Löwdin's method, and our own script averages over energy, so counts and shares are approximate.", "A shell's centre is the mean energy of the middle 80% of its filled states, over all its element's atoms, and its marks are the means around their 10% and 90% points. Its count includes its share of the bonds, so a formally empty shell has one too.", "Energies are from the Fermi level, and states are counted down to −12 eV. A shell may have gaps between its marks, so its centre is a mean and needn't be a level. Weight in a distant band can pull a mark far out, and the centre too.", "Densities of states are of both spins, and are converged to about 5%, except beside narrow peaks and in dips. Those at the Fermi level are averaged over about 0.1 eV, so beside a steep edge they take in its tail.", "The rest of the states lies in shells that aren't named, such as most elements' outer s, or in no orbital, as between the atoms. Most metals' empty p shells aren't projected on, so their neighbours' counts and shares take in part of that weight.", "These states are calculated without spin–orbit coupling, which would split Pt 5d.", "The remaining notes are on the crystal's structure and ground state.", "r²SCAN puts the magnetic metals Cr, Fe and Co too low in energy beside many of their compounds, so one that has been made can seem unstable, most of all where that element is among its competing phases.", "r²SCAN can give a metal moments that are too large, or that the real one lacks, and can choose the wrong order."], "caution": "The crystal's structure or ground state is in some doubt; see the notes after the results.", "structure": {"cell": {"a": 2.715, "c": 6.654}, "sites": [["Co", "1a", 0, 0, 0], ["Pt", "2d", "1/3", "2/3", 0.3143]], "relaxed_in": "r²SCAN", "starting_structure": "a calculated one from the Alexandria database"}, "values": {"filled_shells": {"Co 3d": {"electrons_per_atom": 7.6, "centre_eV": -2.66, "lower_mark_eV": -5.0, "upper_mark_eV": -0.6}, "Pt 5d": {"electrons_per_atom": 9.0, "centre_eV": -3.69, "lower_mark_eV": -6.3, "upper_mark_eV": -1.1}}, "states_at_the_fermi_level_per_eV_per_atom": 0.84, "mean_states_per_eV_per_atom_in_ranges_from_the_fermi_level": {"−1.5 to 0 eV": 1.12, "−0.3 to 0 eV": 0.82, "0 to 0.3 eV": 0.85, "0 to 1.5 eV": 0.76}, "shares_at_the_fermi_level_percent": {"Co 3d": 49, "Pt 5d": 42, "the rest": 9}, "states_at_the_fermi_level_per_eV_per_atom_of_its_element": {"Co 3d": 1.24, "Pt 5d": 0.52}}, "ground_state": {"method": "r²SCAN", "program": "our DFT code", "energy_above_hull_meV_per_atom": 40, "magnetic_order": "antiferromagnetic"}, "notes_on_the_results": {"notes": ["Within 1.5 eV of the Fermi level the density of states, per eV and atom and averaged over about 0.1 eV, is highest (1.68) at −1.20 eV. Within 1.5 eV of the Fermi level it is lowest (0.56) at +0.95 eV.", "The remaining notes are on the crystal's structure and ground state.", "The crystal lies 40 meV per atom above another structure of this formula, one from Alexandria in space group I4/mmm."]}, "run_times": {"this_property": ["Our DFT code, r²SCAN single point with density of states (6 atoms, 675 k-points, 3,920-point k-mesh for the density of states, spin-polarised): 24 s on 16 vCPUs (AMD EPYC)."]}}